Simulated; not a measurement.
{"formula": "BaCd2S3", "space_group": "Cmc2_1", "property": "relaxed structure and formation energy", "method": {"name": "r²SCAN+rVV10", "program": "dft"}, "notes": ["A learned potential took the relaxation's first steps, and DFT finished it. No distortion of lower symmetry was looked for, except any that an order of spins or orbitals brings, so the crystal may be unstable against one.", "The hull is built from a list of measured and predicted phases of these elements, in the same method. Most of those were relaxed by a learned potential and then loosely by DFT, which in a few left the potential's cell as it was.", "A label such as S1 counts that element's sites, in the structure's order.", "The formation energy is relative to bcc Ba, hcp Cd and orthorhombic S₈.", "Our list of phases has no other structure of this formula, so none was compared.", "The gap in r²SCAN+rVV10 is typically 20 to 30% too narrow, by our tests."], "values": {"formation_energy_eV_per_atom": -1.263, "energy_above_hull_meV_per_atom": 97, "cohesive_energy_eV_per_atom": 3.62, "band_gap_eV": 2.09, "gap_is_direct": true, "least_direct_gap_eV": 2.09, "density_g_per_cm3": 4.34, "volume_Å3_per_atom": 29.26, "magnetic_order": "none", "dimensions_of_bonding": 3, "is_polar": true, "nearest_neighbours_Å": {"Cd–S": 2.52, "Ba–S": 3.04}, "neighbours": {"Ba": "5 S at 3.04 to 3.45 Å [BaS₅ trigonal bipyramid]", "Cd": "4 S (2 at 2.52, 1 at 2.53 and 1 at 2.55 Å) [CdS₄ tetrahedron, angles 101 to 117°]", "S1": "2 Cd at 2.55 Å (128° apart) and 3 Ba (1 at 3.09, 1 at 3.21 and 1 at 3.45 Å)", "S2": "3 Cd (2 at 2.52 and 1 at 2.53 Å) and 1 Ba at 3.04 Å"}, "lowest_mixture_of_other_formulas": [{"formula": "CdS", "space_group": "P6_3mc", "share_of_atoms": 0.5, "formation_energy_eV_per_atom": -0.786, "structure_is_from": "the Materials Project"}, {"formula": "Ba2CdS3", "space_group": "Pnma", "share_of_atoms": 0.5, "formation_energy_eV_per_atom": -1.934, "structure_is_from": "the Materials Project"}], "energy_above_that_mixture_meV_per_atom": 97}, "structure": {"cell": {"a": 13.298, "b": 7.927, "c": 6.662}, "sites": [["Ba", "4a", 0, 0.1931, 0], ["Cd", "8b", 0.1728, 0.3301, 0.4663], ["S", "4a", 0, 0.1968, 0.5183], ["S", "8b", 0.1961, 0.3728, 0.0928]], "relaxed_in": "r²SCAN+rVV10", "before_relaxation": {"source": "a calculated one from the Alexandria database", "space_group": "Cmc2_1", "cell": {"a": 13.507, "b": 7.972, "c": 6.785}, "sites": [["Ba", "4a", 0, 0.192, 0], ["Cd", "8b", 0.1727, 0.3307, 0.4691], ["S", "4a", 0, 0.1971, 0.5247], ["S", "8b", 0.1945, 0.3695, 0.097]]}}, "notes_on_the_results": {"notes": ["Through its 5 S, Ba shares edges with 2 Ba and 2 Cd, and corners with 2 Ba (Ba–S–Ba 179°) and 8 Cd. Through its 4 S, Cd shares an edge with 1 Ba, and corners with 4 Ba and 7 Cd (Cd–S–Cd 109 to 128°).", "No moments survive from a start with parallel spins.", "The band gap is direct, at Γ."], "on_the_method": {"known_error": "On compounds with a large volume per atom in our tests, it missed measured formation enthalpies by 0.06 eV per atom and volumes by 1.7% on average. Its competing phases and elements may have used any of our builds. Put on one zero, their energies agreed within 0.13 meV per atom in nine of ten, but about one magnetic run in fifty ended in another state."}}, "run_times": {"relaxation_and_ground_state": ["The learned potential PET-MAD, first guess at the structure, which DFT may not use (12 atoms): 10 s on 4 vCPUs (AMD EPYC).", "r²SCAN+rVV10 single point, 2 runs (12 atoms): 27 s (36 k-points, spin-polarised) and 34 s (120 k-points) on 4 vCPUs (Intel Xeon).", "r²SCAN+rVV10 relaxation (12 atoms, 36 k-points, 5 steps): 13 s on 16 vCPUs (Intel Xeon).", "r²SCAN+rVV10 single point with band energies (12 atoms, 36 k-points, bands at 51 k-points): 11 s on 16 vCPUs (Intel Xeon).", "r²SCAN+rVV10 single point with band energies (12 atoms, 36 k-points, bands at 4 k-points): 16 s on 4 vCPUs (Intel Xeon).", "Together these used 12 vCPU-minutes."]}}